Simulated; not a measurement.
{"compound": "Nb2I10", "formula": "I10Nb2", "g_per_mol": 1454.9, "ligands_with_charges_guessed_from_their_bond_lengths": {"I": "[I-], bound 8 by 1 I, 2 by 1 I to 2 metal atoms"}, "crystal": "The start is a measured structure (Krebs and Sinram, 1980, Zeitschrift fuer Naturforschung, Teil B. Anorganische Chemie, Organische Chemie (33,1978-41,1986) 35 12; COD 7221145). As it's used here, it's in P-1 and is made of molecules, with 1 I10Nb2 in a primitive cell.", "method": "Plane-wave PAW DFT in VASP 6.6.1, at 520 eV, without spin–orbit coupling. rev-vdW-DF2 relaxed the crystal, with its cell and in its starting symmetry unless a mode at Γ proved clearly unstable, and the free molecule. r²SCAN-D4, r²SCAN+rVV10 and, in all but the dearest crystals, PBE0-D4 are single points on those structures. The compound is taken to stay this crystal and to evaporate whole: melting, other crystal forms, the loss of a ligand and decomposition weren't calculated, so a value doesn't show that it can be sublimed. Each molecule is in a cube that keeps it over 9 Å from its images, with a dipole correction. The crystal's k-mesh is 3×2×2 for its energies, in a primitive cell of 7.0×7.5×10.3 Å. PBE0's exact exchange is cut off at 7 Å in both phases. No other size of molecule was tried in the vapour. Every method shares rev-vdW-DF2's harmonic vibrations. The crystal has no thermal expansion or disorder, which overstates the entropy of sublimation and the pressure. The gas is ideal, with one conformer and any mirror image. Above its melting point the real pressure is the liquid's, which is lower. The vibrations come from finite differences, of 0.015 Å in the gas and 0.015 Å in the crystal, in a cell of 72 atoms at one k-point, with Phonopy and no dipole–dipole correction. Imaginary modes count as real, and none as under 8 cm⁻¹.", "known_errors": ["In a check against measurements, rev-vdW-DF2 met our marks for enthalpies and temperatures, but missed our mark for changes between like compounds. They're mostly halides, carbonyls, cyclopentadienyls and β-diketonates, with no amide or alkoxide. Some vibrations, single points and gases' shapes were redone after its first scores.", "On 69 measured crystals the enthalpy's mean error was 13% in rev-vdW-DF2, 13% in r²SCAN-D4, 19% in r²SCAN+rVV10 and 11% in PBE0-D4, with biases of +8%, +3%, +17% and +3%. Part of that is the measurements', as two of one compound differ by 13% on average, in the 39 that have several. In rev-vdW-DF2 the change between 92 like pairs was off by 14 kJ/mol (81% of its mean size), with the right sign in 40 of the 53 changes of 10 kJ/mol or more.", "On 29, the kelvins at which a measured pressure is reached were off by 8%, 12%, 8% and 12%, in that order of methods, and the pressures by a mean 1.0, 1.6, 1.0 and 1.7 powers of ten. For the 16 metal-organics, hypothetical packings included, log10 of the calculated pressure over the measured one averaged +1.2, +1.9, +0.1 and +2.4, and 9 M(acac)3's entropies of sublimation were 12 to 20% too high, which r²SCAN+rVV10's high enthalpies offset.", "Hypothetical packings were off by 24% in 25 enthalpies and 15% in 6 temperatures, in rev-vdW-DF2. The worst temperature, ZrBr4's, was off by -44%.", "A second DFT program, our DFT code, repeated 44 early crystals' static energies on the same structures. It differed by a mean 1.5% in r²SCAN+rVV10, but was always lower in rev-vdW-DF2: by 4 to 7% for compounds with carbon, and by up to 18% for halides.", "In small crystals, 680 eV (six tested) or finer grids (five) moved the static energies by 0.6% at most. Another 3 Å on the least vacuum and the mesh's least repeat (eleven) moved them by up to 0.3%, or 2% in SbI3. A larger cell for the vibrations moved six crystals' entropies by up to 1.6%, and their lowest optical modes by up to 7%, but in 39 whose first cell had forces of over 0.04 eV/Å it moved the entropy by up to 6%, and in 17 of those a low mode by 10 to 58%. ", "For a random 30 early molecules of over 35 atoms, a longer search of the gas's shapes, from another seed, gained at most 0.6 kJ/mol (0.3% of the static energy). "], "spin": {"net_unpaired_electrons": "0", "about": "The lowest that was found in r²SCAN, for the molecule in its starting shape. It's held in both phases, with the crystal's molecules parallel. The others may differ in a metal's own spin, and so needn't be a ladder of couplings. The monomer's spin was chosen separately.", "others_in_kJ_per_mol_above_it": {"2": 117, "4": 240, "6": 397}}, "sublimation": [{"change": "Nb2I10, crystal → Nb2I10, gas", "static_energy_kJ_per_mol": {"rev-vdW-DF2": 224.0, "r²SCAN-D4": 161.6, "r²SCAN+rVV10": 199.9, "PBE0-D4": 227.3, "range": "65.7 kJ/mol, 32% of their mean size"}, "enthalpy_at_298_K_kJ_per_mol": {"rev-vdW-DF2": 219.1, "r²SCAN-D4": 156.7, "r²SCAN+rVV10": 195.0, "PBE0-D4": 222.4, "range": "65.7 kJ/mol, 33% of their mean size"}, "entropy_at_298_K_and_1_bar_J_per_mol_K": 230, "zero_point_change_kJ_per_mol": -1.4}, {"change": "1/2 Nb2I10, crystal → NbI5 (the monomer), gas", "static_energy_kJ_per_mol": {"rev-vdW-DF2": 146.0, "r²SCAN-D4": 104.6, "r²SCAN+rVV10": 129.2, "PBE0-D4": 148.1, "range": "43.5 kJ/mol, 33% of their mean size"}, "enthalpy_at_298_K_kJ_per_mol": {"rev-vdW-DF2": 141.2, "r²SCAN-D4": 99.8, "r²SCAN+rVV10": 124.4, "PBE0-D4": 143.2, "range": "43.4 kJ/mol, 34% of their mean size"}, "entropy_at_298_K_and_1_bar_J_per_mol_K": 201, "zero_point_change_kJ_per_mol": -1.2}], "vapour_pressure_over_the_crystal": {"°C": [25, 225, 275, 325], "K_at_which_it_is_133_Pa_(1_Torr)": {"rev-vdW-DF2": 558, "r²SCAN-D4": 391, "r²SCAN+rVV10": 490, "PBE0-D4": 566, "range": "175 K, 35% of their mean size"}, "share_of_the_molecules_there": {"Nb2I10": {"rev-vdW-DF2": 1.6e-06, "r²SCAN-D4": 7.9e-07, "r²SCAN+rVV10": 9.7e-07, "PBE0-D4": 1.6e-06}, "NbI5 (the monomer)": {"rev-vdW-DF2": 1.0, "r²SCAN-D4": 1.0, "r²SCAN+rVV10": 1.0, "PBE0-D4": 1.0}}}, "parts_of_the_first_static_energy_kJ_per_mol": {"parting_the_rigid_molecules_in_rev-vdW-DF2": 226.4, "their_relaxing_in_the_gas_in_rev-vdW-DF2": -2.4, "the_D4_term_of_r²SCAN-D4": 99.9, "the_D4_term_of_PBE0-D4": 237.1}, "in_rev-vdW-DF2": {"mean_bonds_Å": {"measured": {"Nb–I": 2.758}, "relaxed_crystal": {"Nb–I": 2.774}, "gas": {"Nb–I": 2.772}}, "crystal": {"density_g_per_cm3": 5.324, "short_contacts_between_molecules_Å": {"I···I": 3.88}, "lowest_optical_modes_at_Γ_cm-1": "29 33 35 38 42 42 45 50 52 53 58 63", "space_group": "P-1", "hall_symbol": "-P 1", "cell_Å_and_degrees": [7.008, 7.522, 10.329, 108.864, 91.331, 116.114], "fractional_sites": "I 0.8739 0.3970 0.1515; I 0.3218 0.0049 0.2513; I 0.4613 0.5959 0.3371; I 0.9240 0.1868 0.4440; I 0.7528 0.8088 0.0461; Nb 0.1035 0.2206 0.2241"}, "gas": {"Nb2I10": {"search": "The learned potential OrbMol-v2 relaxed 8 shaken starts, with any groups turned, and no other isomer tried. DFT relaxed the shape that it has in the crystal's start, and the potential's lowest. They ended within 0.3 kJ/mol.", "ligand_atoms_at_bonding_distance": "Nb has 6 I (×2)", "dipole_D": 0.0, "symmetry_within_0.3_Å": {"symmetry_number": 4}, "lowest_modes_cm-1": "19 21 23 25 37 38 46 46 55 62 64 72", "structure_Å": "I 0.229 0.398 3.346; I 1.107 -3.118 -0.676; I 3.259 -1.854 2.332; I -0.700 -3.357 2.782; I -1.107 3.118 0.676; I -3.259 1.854 -2.332; I -0.229 -0.398 -3.346; I 0.700 3.357 -2.782; I -1.730 -0.657 0.197; I 1.730 0.657 -0.197; Nb 0.752 -1.531 1.503; Nb -0.752 1.531 -1.503"}, "NbI5 (the monomer)": {"search": "The learned potential OrbMol-v2 relaxed 32 shaken starts, with its groups turned and its ligands swung about the metal. DFT relaxed the shape that it has in the crystal's start, and the potential's lowest. They ended within 0.3 kJ/mol.", "net_unpaired_electrons": 0, "ligand_atoms_at_bonding_distance": "Nb has 5 I", "dipole_D": 0.02, "symmetry_within_0.3_Å": {"symmetry_number": 6}, "lowest_modes_cm-1": "20 20 73 73 82 82 89 123 161 226 241 241", "structure_Å": "I 1.467 -1.497 1.727; I -1.467 1.497 -1.727; I -0.650 1.650 1.983; I 2.180 0.460 -1.453; I -1.530 -2.110 -0.530; Nb 0.000 0.000 0.000"}}}, "doubts": ["Some of these results are doubtful; see the notes after them."], "notes_on_the_results": {"doubts": ["One k-point may be too few for the crystal's vibrations (its gap is 0.8 eV, and their cell has forces of up to 0.21 eV/Å), so the entropy and its lowest modes are less sure."]}, "run_times": ["r²SCAN single point on a molecule, to choose its spin, in VASP, 7 runs (6 to 12 atoms): 38 to 1,765 s each on 16 vCPUs (AMD EPYC, Intel Xeon).", "rev-vdW-DF2 relaxation of a crystal and its cell in VASP (12 atoms): 623 s on 16 vCPUs (Intel Xeon).", "rev-vdW-DF2 force constants of a crystal by finite differences in VASP (72 atoms): 12,082 s on 16 vCPUs (AMD EPYC).", "phonons and free energies from the force constants, in Phonopy (12 atoms): 3 s on 4 vCPUs (Intel Xeon).", "single points on a crystal, up to r²SCAN+rVV10, in VASP (12 atoms): 164 s on 16 vCPUs (Intel Xeon).", "single points on a crystal, up to PBE0, in VASP (12 atoms): 1,249 s on 16 vCPUs (AMD EPYC).", "rev-vdW-DF2 single point on a molecule in its crystal's shape, in VASP (12 atoms): 158 s on 16 vCPUs (AMD EPYC).", "a search of a molecule's shapes, with the learned potential OrbMol-v2, 2 runs (6 to 12 atoms): 11 to 17 s each on 8 vCPUs (AMD EPYC).", "rev-vdW-DF2 relaxation of a molecule in VASP, 4 runs (6 to 12 atoms): 148 to 4,378 s each on 16 vCPUs (Intel Xeon).", "rev-vdW-DF2 force constants of a molecule by finite differences in VASP, 2 runs (6 to 12 atoms): 564 to 916 s each on 16 vCPUs (Intel Xeon).", "single points on a molecule, up to r²SCAN+rVV10, in VASP, 2 runs (6 to 12 atoms): 354 to 359 s each on 16 vCPUs (AMD EPYC).", "single points on a molecule, up to PBE0, in VASP, 2 runs (6 to 12 atoms): 90 to 240 s each on 16 vCPUs (AMD EPYC)."]}